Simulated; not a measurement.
{"formula": "Na3Fe2Se4", "space_group": "Pnma", "property": "electric field gradients and quadrupole couplings", "method": {"name": "r²SCAN", "program": "dft", "known_error": "In our tests on 74 crystals, none a known magnet or with a U, 83 quadrupole couplings lay typically 10% from the measured ones, but small ones can be far off, and in four salts with nearly degenerate d orbitals Fe's Mössbauer splittings were mostly 1.6 to 3 times too large."}, "notes": ["The gradients are for atoms at rest. Vzz is the tensor's principal value of largest size. A coupling is the size of eQVzz/h, for the isotope's tabulated quadrupole moment Q (Stone, IAEA, INDC(NDS)-0833, 2021). A site's number counts its element's sites in the structure's order.", "The gradients are those of the magnetic state, whose order, uneven filling of the orbitals or slight distortion can give a site a gradient or an asymmetry that the structure's symmetry forbids. Where it makes a site's atoms differ, the largest is given. An NQR line leaves out the hyperfine field of that order, which would split it.", "The remaining notes are on the crystal's structure and ground state.", "r²SCAN can choose the wrong magnetic order, or give one to a crystal that really has none."], "caution": "Some of these results are doubtful; see the notes after them.", "values": {"sites": {"Na1": {"Vzz_1e21_V_per_m2": -0.34, "asymmetry": 0.11, "Vzz_axis": "towards a neighbouring Se", "isotope": "23Na", "quadrupole_coupling_size_MHz": 0.855, "highest_NQR_line_MHz": 0.428}, "Na2": {"Vzz_1e21_V_per_m2": -0.63, "asymmetry": 0.89, "Vzz_axis": "towards a neighbouring Se", "isotope": "23Na", "quadrupole_coupling_size_MHz": 1.58, "highest_NQR_line_MHz": 0.892}, "Fe": {"Vzz_1e21_V_per_m2": 8.44, "asymmetry": 0.21}, "Se1": {"Vzz_1e21_V_per_m2": -10.2, "asymmetry": 0.0}, "Se2": {"Vzz_1e21_V_per_m2": -11.1, "asymmetry": 0.01}, "Se3": {"Vzz_1e21_V_per_m2": 5.18, "asymmetry": 0.74}}}, "structure": {"cell": {"a": 6.939, "b": 10.908, "c": 11.189}, "sites": [["Na", "4c", 0.073, 0.25, 0.2402], ["Na", "8d", 0.037, 0.0851, 0.8547], ["Fe", "8d", 0.0437, 0.1188, 0.5298], ["Se", "4c", 0.3029, 0.25, 0.462], ["Se", "4c", 0.3685, 0.25, 0.8363], ["Se", "8d", 0.1731, 0.5572, 0.6319]], "relaxed_in": "r²SCAN", "starting_structure": "a measured one from the Crystallography Open Database"}, "ground_state": {"method": "r²SCAN", "program": "dft", "energy_above_hull_meV_per_atom": 0, "magnetic_order": "antiferromagnetic"}, "notes_on_the_results": {"notes": ["Where the asymmetry is near 1, Vzz's sign and axis say little.", "The remaining notes are on the crystal's structure and ground state.", "Against the structure on which the magnetic orders were first compared, the lowest one's relaxation strains the crystal by up to 1.5% and shifts atoms by up to 0.15 Å.", "Without a U, the gap in r²SCAN of a compound with moments on an open d shell can be several times too narrow."]}, "run_times": {"this_property": ["r²SCAN single point with electric field gradients (36 atoms, 54 k-points, spin-polarised): 2.9 min on 16 vCPUs (Intel Xeon)."]}}